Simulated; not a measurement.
{"formula": "BaAu2O4", "space_group": "I4_1/a", "property": "refractive index and optical absorption", "method": {"name": "r²SCAN by independent particles, moved to HSE06's gap, without excitons, local fields, phonons or spin–orbit coupling", "program": "dft", "known_error": "In our tests on 54 crystals with direct gaps over 1.2 eV, it missed the refractive index measured below the gap by 3% on average, while Abbe numbers were about a quarter too high, and absorption near the edge was often only half the measured."}, "notes": ["If p, d or f levels of Au form a band edge, spin–orbit coupling mixes them, which can brighten a weak or forbidden transition, though not one that parity forbids.", "If this gap lies between the filled and the empty d levels of Au, excitations within that shell can absorb light far below it.", "The onsets share the error of HSE06's gap. In our one test on a compound with trivalent Cu, Ag or Au, the mixed-valent AgO, HSE06's gap was a few tenths of an eV narrower than the measured one, though it often overstates other metals' gaps between d levels.", "The remaining notes are on the crystal's structure and ground state.", "In our tests on compounds of Rh, Ir, Pd, Pt or Au with oxygen or a halogen, the gap in r²SCAN was typically 30 to 50% narrower than HSE06's, which may itself be too wide."], "caution": "Some of these results are doubtful; see the notes after them.", "structure": {"origin_choice": 2, "cell": {"a": 6.473, "c": 10.268}, "sites": [["Ba", "4a", 0, 0.25, 0.125], ["Au", "8d", 0, 0, 0.5], ["O", "16f", 0.1488, 0.0153, 0.329]], "relaxed_in": "r²SCAN", "starting_structure": "a measured one from the Crystallography Open Database"}, "values": {"refractive_index_at_long_wavelengths": 2.32, "electronic_permittivity": 5.39, "refractive_index_at_589_nm": 2.43, "refractive_index_at_589_nm_by_polarisation": {"across c": 2.34, "along c": 2.6}, "birefringence_at_long_wavelengths": 0.229, "birefringence_at_589_nm": 0.269, "abbe_number": 16, "onset_of_direct_absorption_at_1_per_μm_eV": 3.18, "onset_above_band_gap_eV": 0.08, "onset_of_direct_absorption_at_10_per_μm_eV": 4.1, "direct_absorption_at_589_nm_per_μm": 0, "efficiency_of_an_ideal_solar_cell_0.5_μm_thick_by_direct_absorption_percent": 2.5}, "ground_state": {"method": "r²SCAN", "program": "dft", "energy_above_hull_meV_per_atom": 0, "magnetic_order": "none"}, "notes_on_the_results": {"notes": ["Every transition is moved up by 1.23 eV, which makes the least direct gap 3.13 eV, as in HSE06. The band gap in HSE06 is 3.10 eV, and without phonons nothing is absorbed between the two.", "The transition across r²SCAN's least direct gap, at Γ, is forbidden or nearly so: its Kane energy 2|p|²/m is under 0.01 eV. The first transition at that point whose mean Kane energy is 1 eV or more lies 2.17 eV higher.", "Up to 10 eV, the mean ε₂, smoothed, has peaks of 9.4 at 5.4 eV and 5.6 at 8.1 eV.", "Sunlight (AM1.5G) offers 1.3 mA/cm² above the band gap of 3.10 eV, of which a film 500 nm thick on a mirror, with no reflection at its front, absorbs 1.0. With only the radiative loss of a perfect absorber with that gap, a film's efficiency would be 2.5%.", "Spin–orbit coupling, which is left out, narrows the least direct gap by 0.11 eV, and may move the onsets by as much.", "In hindsight, the test on AgO probably shows no error of HSE06's."]}, "run_times": {"this_property": ["HSE06 single point with band energies (14 atoms, 4×4×4 k-mesh, bands at 2 k-points): 40 s on 16 vCPUs (AMD EPYC).", "r²SCAN single point with independent-particle optics, 2 runs (14 atoms, 75 k-points): 8 s (1 k-point for the optics, 31 empty bands) and 97 s (56 empty bands) on 4 vCPUs (AMD EPYC).", "Together these used 18 vCPU-minutes."]}}